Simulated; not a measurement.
{"formula": "YNi2SbO6", "space_group": "R3", "property": "spontaneous polarisation and its reversal", "method": {"name": "r²SCAN+U (U = 2.4 eV on Ni), by the Berry phase along a path from a relaxed non-polar structure, at 0 K", "program": "The DFT code, with our own scripts for that structure, the path, the branch and the barrier", "known_error": "In our tests on 22 ferroelectric phases, the polarisation at 0 K was typically 28% from the one measured at finite temperature and usually too high, by half or more in all five with barriers under 5 meV per atom. At worst it was 6.6 times the measured one in SrBi₂Ta₂O₉ and 3.5 times in Sn₂P₂S₆, or 1.9 and 2.3 times other published values, which we took up only after seeing those misses. No measurement tests the barrier or the field."}, "notes": ["The polarisation is the change from the reference, a non-polar structure halfway to the reversed crystal, on the one branch that the Berry phase follows over 10 points of a path from there to the crystal, which are interpolated and not relaxed. It is the charge that this route carries, and one that moves other atoms, or turns whole molecules, can give another size or the opposite sign.", "The reference was relaxed with its symmetry held, and is given with its own axes, origin and order of sites.", "The shifts of the crystal's sites run from the reference to the crystal, and are measured from the mean of the O atoms.", "The ideal field comes from the path's steepest slope of the energy against the polarisation, with the whole crystal turning over at once. Real crystals switch at far lower fields, by moving the walls between domains, if they don't break down first.", "Of six far references that were found, DFT was given only the two that a learned potential, PET-OMat, chose after relaxing each itself. No value here is the potential's.", "References were sought only in the crystal's primitive cell. An antipolar order that needs a larger cell wasn't tried, and could lie far lower, even below the crystal.", "The values leave out spin–orbit coupling.", "The remaining notes are on the crystal's structure and ground state.", "In our tests on oxides of divalent Mn or Ni, the gap in r²SCAN with a U was mostly too narrow, by up to 1.8 eV.", "r²SCAN+U can choose the wrong magnetic order, or give one to a crystal that really has none."], "caution": "Some of these results are doubtful; see the notes after them.", "structure": {"cell": {"a": 5.279, "c": 14.329}, "sites": [["Y", "3a", 0, 0, 0], ["Ni", "3a", 0, 0, 0.2065], ["Ni", "3a", 0, 0, 0.7131], ["Sb", "3a", 0, 0, 0.5122], ["O", "9b", 0.0075, 0.3516, 0.7807], ["O", "9b", 0.0625, 0.6958, 0.2723]], "relaxed_in": "r²SCAN+U (U = 2.4 eV on Ni)", "starting_structure": "a calculated one from the Alexandria database"}, "values": {"spontaneous_polarisation_μC_per_cm2": 81.9, "switching_barrier_upper_bound_meV_per_atom": 205, "polar_well_depth_upper_bound_meV_per_atom": 61.6, "ideal_switching_field_upper_bound_MV_per_cm": 115, "its_components_along_the_axes_μC_per_cm2": {"c": -81.9}, "quanta_between_branches_μC_per_cm2": {"c": 199}, "shifts_along_the_polarisation_Å": {"Y": 0.38, "Ni1": 1.8, "Ni2": 0.11, "Sb": 0.21, "O1": -0.11, "O2": 0.11}, "reference_band_gap_eV": 3.51, "reference_energy_above_the_crystal_meV_per_atom": 61.6, "reference_structure": {"space_group": "R-3", "cell": {"a": 5.379, "c": 14.372}, "sites": [["Y", "3a", 0, 0, 0], ["Ni", "6c", 0, 0, 0.3057], ["Sb", "3b", 0, 0, 0.5], ["O", "18f", 0.005, 0.2914, 0.4129]]}}, "ground_state": {"method": "r²SCAN+U", "program": "dft", "energy_above_hull_meV_per_atom": 39, "magnetic_order": "ferrimagnetic"}, "notes_on_the_results": {"notes": ["Those differ slightly, which adds to the error of any difference between the runs, and can by itself fail a check.", "The path has a hump, 45% of the way from the crystal to the reference. It may be far smaller or absent on a better path, and another route could be easier. Without the hump, the barrier would be the reference's own height.", "The path has a gap at every point that was calculated.", "Another reference, in space group R32, lies 303 meV per atom above the crystal. Its unrelaxed path's barrier is 303 meV per atom. By that route the polarisation would be 117 μC/cm² along +c, since other atoms end in other places, and so more or less charge is carried across the crystal.", "The search went on to far references, which take a large shear, or a shift of over 1.2 Å for some atom or 0.56 Å as a root mean square. Their paths' values are printed only for comparison, since a real crystal may well not switch by so long a route.", "A far one, in space group P-1, lies 402 meV per atom above the crystal. Its unrelaxed path's barrier is 427 meV per atom, and it carries 15.5 μC/cm².", "A far one, in space group R32, lies 327 meV per atom above the crystal. It gives no firm polarisation, since a point on the way to it came out with no gap, or one under 0.15 eV, which in a magnet may be a failing of the calculation. Followed across the little gap that is left, its path gives a polarisation of 81.9 μC/cm² along −c and a barrier of at most 651 meV per atom, which are too unsure to be given as values.", "The remaining notes are on the crystal's structure and ground state.", "Its opposed Ni moments are equal, as in an antiferromagnet, and it counts as ferrimagnetic only because no symmetry relates their sites."]}, "run_times": {"this_property": ["r²SCAN+U relaxation, 7 runs (10 atoms, spin-polarised): from 9 s (108 k-points, 2 steps) to 32 s (100 k-points, 11 steps) on 16 vCPUs (AMD EPYC), summing to 2.0 min.", "r²SCAN+U single point, 3 runs (10 atoms, spin-polarised): from 27 s to 38 s (both of those: 7×7×7 k-mesh) on 4 vCPUs (AMD EPYC), summing to 99 s.", "r²SCAN+U single point (10 atoms, 336 k-points, spin-polarised): 21 s on 16 vCPUs (AMD EPYC).", "r²SCAN+U single point with band energies, 8 runs (10 atoms, spin-polarised): from 9 s (320 k-points, bands at 91 k-points) to 29 s (336 k-points, bands at 303 k-points) on 16 vCPUs (AMD EPYC), summing to 2.2 min.", "r²SCAN+U single point with band energies (10 atoms, 7×7×7 k-mesh, bands at 10 k-points, spin-polarised): 18 s on 4 vCPUs (AMD EPYC).", "r²SCAN+U single point with Berry-phase polarisation, 27 runs (10 atoms, spin-polarised): from 16 s (5×5×5 k-mesh) to 57 s (7×7×7 k-mesh) on 4 vCPUs (AMD EPYC), summing to 12 min.", "r²SCAN+U single point with Berry-phase polarisation, 18 runs (10 atoms, 7×7×7 k-mesh, spin-polarised): 12 to 45 s each on 16 vCPUs (AMD EPYC), summing to 7.3 min.", "The learned potential PET-OMat, screening of polarisation-switching paths (10 atoms, 6 paths): 22 s on 4 vCPUs (Intel Xeon).", "r²SCAN+U single point with Berry-phase polarisation (10 atoms, 7×7×7 k-mesh, spin-polarised): 2.1 min on 4 vCPUs (AMD EPYC).", "Together these used 4.3 vCPU-hours."]}}